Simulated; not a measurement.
{"formula": "CuPO4", "space_group": "Cc", "property": "band gap", "method": {"name": "HSE06, without phonons or spin–orbit coupling, but for the values that name the coupling", "program": "dft", "known_error": "In our one test on a compound with trivalent Cu, Ag or Au, the mixed-valent AgO, HSE06's gap was a few tenths of an eV narrower than the measured one, though it often overstates other metals' gaps between d levels."}, "notes": ["If this gap lies between the filled and the empty d levels of Cu, HSE06 may overstate it, since in pyrite it sets such levels over 1 eV farther apart than GW does (Zhang and Jiang, 2021, Front. Chem. 9, 747972).", "Coordinates of k are in the reciprocal axes of the conventional cell."], "caution": "The crystal's structure or ground state is in some doubt; see the notes after the results.", "structure": {"cell": {"a": 5.18, "b": 9.601, "c": 5.778, "beta": 107.84}, "sites": [["Cu", "4a", 0, 0.1374, 0], ["P", "4a", 0.0962, 0.3699, 0.6467], ["O", "4a", 0.137, 0.2846, 0.8767], ["O", "4a", 0.1623, 0.2862, 0.4383], ["O", "4a", 0.3321, 0.0484, 0.0709], ["O", "4a", 0.3451, 0.4715, 0.6908]], "relaxed_in": "r²SCAN+rVV10", "starting_structure": "a calculated one from the Alexandria database"}, "values": {"band_gap_eV": 2.14, "gap_type": "indirect", "valence_top_at": "zone-boundary point k = (0, 1, 0)", "conduction_bottom_at": "zone-boundary point k = (0.5, 0.5, −0.5)", "least_direct_gap_eV": 2.49, "least_direct_gap_at": "zone-boundary point k = (0.5, 0.5, −0.5)", "band_gap_with_spin_orbit_eV": 2.14}, "ground_state": {"method": "r²SCAN+rVV10", "program": "dft", "energy_above_hull_meV_per_atom": 120, "band_gap_eV": 0.79, "magnetic_order": "none"}, "notes_on_the_results": {"notes": ["Spin–orbit coupling doesn't change the gap in r²SCAN on this structure, and so is taken not to change HSE06's.", "In hindsight, the test on AgO probably shows no error of HSE06's.", "The remaining notes are on the crystal's structure and ground state.", "The crystal's strongest bonds, judged by their lengths, formed layers before its relaxation, and now form a three-dimensional network.", "Another structure of this formula, one built by analogy with a form of AuPO₄, in space group C2/c, lies 38 meV per atom below the crystal."]}, "run_times": {"this_property": ["HSE06 single point with band energies (12 atoms, 108 k-points, bands at 6 k-points): 22 s on 16 vCPUs (AMD EPYC).", "r²SCAN single point, 2 runs (12 atoms): 14 s (80 k-points) and 36 s (294 k-points) on 4 vCPUs (Intel Xeon).", "r²SCAN single point with band energies (12 atoms, 180 k-points, bands at 259 k-points): 12 s on 16 vCPUs (AMD EPYC).", "r²SCAN single point with band energies (12 atoms, 180 k-points, bands at 24 k-points): 25 s on 4 vCPUs (Intel Xeon).", "r²SCAN+SOC single point with band energies (12 atoms, 108 k-points, with a search for the band edges over many further k-points): 23 s on 16 vCPUs (AMD EPYC).", "Together these used 20 vCPU-minutes.", "Of these, the runs added for a study of the band edges with spin–orbit coupling (methods run: r²SCAN, r²SCAN+SOC) used 14 vCPU-minutes.", "A calculation may also rest on runs that weren't added for it."]}}